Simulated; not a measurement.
{"formula": "Pt2AgIn", "space_group": "P4/mmm", "property": "optical response and colour of a metal", "method": {"name": "r²SCAN", "program": "dft", "known_error": "In our tests on 21 metals, its reflectance near 633 nm missed the measured one by 4 percentage points in the median, but by 19 to 28 in copper, TiN and AuAl₂, and in an earlier test by 38 in VN."}, "notes": ["The spectrum is that of independent particles, without local fields or spin–orbit coupling. The free electrons' damping isn't calculated, but taken as 0.1 eV. The transitions between bands are smeared by 0.1 eV, and their lifetimes, which would smooth peaks and dips, are left out.", "A reflectance is a flat surface's at normal incidence, and the colour is that of its mirror reflection in daylight. They and ε are means over polarisations. The film is free-standing and has that mean ε, and the sunlight is AM1.5G. The sphere is far smaller than the wavelength, and a value for a range is a mean over photon energy.", "r²SCAN puts the filled d bands of Ag too high, so any transitions from them begin too low, in a true metal by some tenths of an eV.", "The lowest plasmon is taken as the first energy at which ε₁ rises through zero with an ε₂ under 2, or under 5 if that zero is sharp. The strongest peak of energy loss can lie far higher. Over 8 eV ε₁ often grazes zero, so the plasmon can be many eV wide, and another zero could have counted. Its energy hasn't been tested against measurement."], "structure": {"cell": {"a": 4.141, "c": 3.889}, "sites": [["Pt", "2e", 0, 0.5, 0.5], ["Ag", "1a", 0, 0, 0], ["In", "1c", 0.5, 0.5, 0]], "relaxed_in": "r²SCAN", "starting_structure": "a calculated one, made by putting other elements into a structure from the Materials Project or the Crystallography Open Database and relaxing it with the learned potential PET-OMat"}, "values": {"unscreened_plasma_energy_of_free_electrons_eV": 4.69, "least_unscreened_plasma_energy_over_polarisations_eV": 4.18, "polarisation_of_plasmon_and_onset": "along c", "lowest_plasmon_eV": 20.32, "interband_onset_eV": null, "reflectance_percent": {"450 nm": 53, "550 nm": 57, "633 nm": 60, "650 nm": 61}, "permittivity_at_633_nm": {"ε1": -5.7, "ε2": 20}, "interband_ε2": {"0.5 eV": 34, "0.75 eV": 78, "1 eV": 56, "1.25 eV": 29, "1.5 eV": 25, "2 eV": 19, "3 eV": 12, "5 eV": 5.9}, "plasmonic_quality_−ε1/ε2_at_633_nm": 0.29, "colour_CIELAB": {"L*": 80, "a*": 1, "b*": 4, "C*": 4}, "sunlight_absorbed_by_an_opaque_piece_percent": 37, "daylight_through_a_10_nm_film_percent": 25, "width_of_hyperbolic_range_eV": 0.0, "absorption_of_a_small_sphere_in_water_um2_per_um3": {"400 to 700 nm": 17, "700 to 1350 nm": 4.3}, "mean_interband_ε2_from_800_to_2500_nm": 47}, "ground_state": {"method": "r²SCAN", "program": "dft", "energy_above_hull_meV_per_atom": 22, "magnetic_order": "none"}, "notes_on_the_results": {"notes": ["The free electrons' plasma energy is 4.69 eV (4.2 across c and 5.6 along c). The plasmon is given for light polarised along c, where the crystal conducts best. That polarisation's ε₁ first rises through zero at 0.61 eV, but with an ε₂ of 77 that is too damped to count as a plasmon. The lowest zero that is sharp, or has little loss, is the plasmon at 20.32 eV.", "Up to 8 eV, the mean ε₂ of the transitions between bands has a local peak of 82 at 0.8 eV. For light polarised along c, the ε₂ of the transitions between bands is already over 1 at 0.3 eV, the lowest energy that is looked at, so no onset is given. A clear window, in which it stays under 1 just above the plasmon, is looked for only where the plasmon lies under 5 eV.", "At 633 nm, depending on the polarisation, it reflects 59% across c and 64% along c, a contrast of 5 points.", "The absorption of a small sphere of it in water has no strong, clear peak between 0.5 and 5 eV, but rises to 67 μm² per μm³ by 5 eV. The sphere's plasmon needs ε₁ near −3.5 and a small ε₂.", "From 4.40 eV to 5.11 eV, ε₁ is negative for one polarisation and positive for another, and that is the widest of several such stretches. But to count as hyperbolic it has to be larger in size than ε₂ in both, and no such range is 0.05 eV wide. Within that stretch it comes nearest at 4.80 eV, where ε is −0.94 + 6.2i across c and 0.90 + 6.0i along c."]}, "run_times": {"this_property": ["r²SCAN single point with independent-particle optics (4 atoms, 864 k-points, 67 bands, k·p interpolation between the k-points): 58 s on 4 vCPUs (AMD EPYC)."]}}